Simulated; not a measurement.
{"material": "amorphous Hf₀.₅Mg₀.₅O₁.₂₉N₀.₁₄ on 3C-SiC", "family": "amorphous insulators on silicon, germanium and other cubic channels", "design": {"channel": "3C-SiC", "host": "Mg", "guest": "Hf", "share": 0.5, "nitrogen": 0.1}, "what": "one periodic stack of amorphous Hf₀.₅Mg₀.₅O₁.₂₉N₀.₁₄ and 3C-SiC(001), with two interfaces", "formula": "Hf19Mg19C60N8O65Si70", "method": "A stack is periodic, with two abrupt interfaces on 3C-SiC(001), and has no native oxide, interlayer, hydrogen or fixed charge. Both of the channel's faces end in Si. The insulator has just enough extra anions to take the electrons of the faces' cut bonds. The insulator was melted and quenched between the faces by the learned potential PET-MAD, with every mass set to 25 u, under restraints that keep the channel whole, its back bonds free of anions, the anions apart and the film unpolarised. Then r²SCAN relaxed it for up to about eight steps at one k-point, with the channel's inner planes held, and lined up the two sides by the potentials at their atoms. The insulator's edges are medians over 6 cells of the glass alone, which PET-MAD quenched and r²SCAN relaxed. They are from PBE0 with 1/ε∞ of exact exchange, in one snapshot of PET-MAD's zero-point and 300 K vibrations. The channel's edges are HSE06's at r²SCAN's lattice, with the valence edge raised as spin–orbit coupling raises r²SCAN's. The code is our DFT code, but for the channel's lattice and spin–orbit shift and the glass's ε∞, which are VASP's.", "check_against_measurements": {"summary": "This method failed its check, against internal photoemission from one group on 12 channels and photoemission from seven groups on silicon. Between channels, a change in the insulator's conduction edge over the channel's valence edge was 0.68 eV off (root mean square), where 0.5 was allowed and predicting no change gives 0.70. A change of insulator was 0.69 eV off for electrons, against 0.64, and 0.87 for holes, against 0.92. Without silica, both were about twice as far off as predicting no change. Against internal photoemission, the conduction edges of insulators other than silica lay 0.5 eV too low on silicon, on average, and 0.5 eV too high on germanium. Barriers for holes were 0.7 eV too high on average, and Al₂O₃'s and HfO₂'s on silicon 0.9 to 2.3 eV too high. Nine of the alloy channels weren't compared, SiGe among them. The channel's gap, which the barrier for electrons subtracts, is unchecked, as are the density, the permittivity and the bonds.", "properties": {}}, "caveats": ["The potential feels no long-range field, and it sets where the ions near the interface end up, and so the interface's dipole. Melting eight pairs again in r²SCAN moved their mean barriers by up to 0.7 eV, and the standard errors leave that out.", "A stack has a gap if r²SCAN gives it over 0.3 eV at its one k-point. The others are averaged in, and the mean is unsound if they are the majority.", "By our own rule, a cell is partly crystallised if its cations' strongest Bragg peak is over half a perfect crystal's. Glassy ones have 0.15 to 0.4 of it, and some lie between.", "The hybrid's gaps of these glasses can miss those of real films by about 2 eV either way. Silica's is 9.9 eV against a measured 8.9 (Afanas'ev and Stesmans, 2000)."], "this_stack": {"electron_barrier_ev": 2.375, "hole_barrier_ev": 0.694, "r2scan_gap_at_one_k_point_ev": 2.48}, "mean_of_all_stacks": {"electron_barrier_ev": 2.402, "hole_barrier_ev": 0.667, "percent_with_a_gap": 100.0}, "partly_crystallised": false, "strongest_bragg_peak_of_the_cations": 0.279, "mean_atom_of_the_channel_faces": {"bonds_to_insulator_anions": 2.05, "bonds_to_insulator_cations": 0.05, "bonds_along_the_face": 0.0, "share_with_under_four_bonds": 0.0}, "largest_force_left_ev_angstrom": 0.06, "quench_ps": 13.8, "structure_from_learned_potential": {"lattice_angstrom": [[8.708, 4.354, 0.0], [-4.354, 8.708, 0.0], [0.0, 0.0, 29.349]], "sites_fractional": [["Si", 0.9992, 0.0016, 0.4455], ["Si", 0.2932, 0.0969, 0.4437], ["Si", 0.2298, 0.4157, 0.447], ["Si", 0.5144, 0.5065, 0.4406], ["Si", 0.4166, 0.8069, 0.4404], ["Si", 0.696, 0.8988, 0.4439], ["Si", 0.577, 0.1924, 0.4408], ["Si", 0.8648, 0.2881, 0.4492], ["Si", 0.7979, 0.5947, 0.4426], ["Si", 0.1014, 0.7039, 0.4569], ["C", 0.2484, 0.2552, 0.41], ["C", 0.3491, 0.9527, 0.4061], ["C", 0.4582, 0.653, 0.4051], ["C", 0.5475, 0.3494, 0.406], ["C", 0.6472, 0.0482, 0.4065], ["C", 0.7537, 0.7493, 0.4081], ["C", 0.8463, 0.4411, 0.4091], ["C", 0.9429, 0.1516, 0.4107], ["C", 0.0489, 0.8466, 0.4126], ["C", 0.1538, 0.5565, 0.4124], ["Si", 0.0969, 0.2038, 0.3724], ["Si", 0.198, 0.8981, 0.3716], ["Si", 0.3009, 0.6028, 0.3713], ["Si", 0.3967, 0.3005, 0.3699], ["Si", 0.4983, 0.9995, 0.3693], ["Si", 0.6048, 0.7016, 0.3693], ["Si", 0.6993, 0.3977, 0.3696], ["Si", 0.7978, 0.0997, 0.3705], ["Si", 0.9033, 0.7988, 0.3718], ["Si", 0.0029, 0.4985, 0.3733], ["C", 0.15, 0.05, 0.3338], ["C", 0.45, 0.15, 0.3338], ["C", 0.35, 0.45, 0.3338], ["C", 0.65, 0.55, 0.3338], ["C", 0.55, 0.85, 0.3338], ["C", 0.85, 0.95, 0.3338], ["C", 0.75, 0.25, 0.3338], ["C", 0.05, 0.35, 0.3338], ["C", 0.95, 0.65, 0.3338], ["C", 0.25, 0.75, 0.3338], ["Si", 0.0, 0.0, 0.2967], ["Si", 0.3, 0.1, 0.2967], ["Si", 0.2, 0.4, 0.2967], ["Si", 0.5, 0.5, 0.2967], ["Si", 0.4, 0.8, 0.2967], ["Si", 0.7, 0.9, 0.2967], ["Si", 0.6, 0.2, 0.2967], ["Si", 0.9, 0.3, 0.2967], ["Si", 0.8, 0.6, 0.2967], ["Si", 0.1, 0.7, 0.2967], ["C", 0.25, 0.25, 0.2596], ["C", 0.35, 0.95, 0.2596], ["C", 0.45, 0.65, 0.2596], ["C", 0.55, 0.35, 0.2596], ["C", 0.65, 0.05, 0.2596], ["C", 0.75, 0.75, 0.2596], ["C", 0.85, 0.45, 0.2596], ["C", 0.95, 0.15, 0.2596], ["C", 0.05, 0.85, 0.2596], ["C", 0.15, 0.55, 0.2596], ["Si", 0.1, 0.2, 0.2225], ["Si", 0.2, 0.9, 0.2225], ["Si", 0.3, 0.6, 0.2225], ["Si", 0.4, 0.3, 0.2225], ["Si", 0.5, 1.0, 0.2225], ["Si", 0.6, 0.7, 0.2225], ["Si", 0.7, 0.4, 0.2225], ["Si", 0.8, 0.1, 0.2225], ["Si", 0.9, 0.8, 0.2225], ["Si", 1.0, 0.5, 0.2225], ["C", 0.15, 0.05, 0.1854], ["C", 0.45, 0.15, 0.1854], ["C", 0.35, 0.45, 0.1854], ["C", 0.65, 0.55, 0.1854], ["C", 0.55, 0.85, 0.1854], ["C", 0.85, 0.95, 0.1854], ["C", 0.75, 0.25, 0.1854], ["C", 0.05, 0.35, 0.1854], ["C", 0.95, 0.65, 0.1854], ["C", 0.25, 0.75, 0.1854], ["Si", 0.0, 0.0, 0.1484], ["Si", 0.3, 0.1, 0.1484], ["Si", 0.2, 0.4, 0.1484], ["Si", 0.5, 0.5, 0.1484], ["Si", 0.4, 0.8, 0.1484], ["Si", 0.7, 0.9, 0.1484], ["Si", 0.6, 0.2, 0.1484], ["Si", 0.9, 0.3, 0.1484], ["Si", 0.8, 0.6, 0.1484], ["Si", 0.1, 0.7, 0.1484], ["C", 0.25, 0.25, 0.1113], ["C", 0.35, 0.95, 0.1113], ["C", 0.45, 0.65, 0.1113], ["C", 0.55, 0.35, 0.1113], ["C", 0.65, 0.05, 0.1113], ["C", 0.75, 0.75, 0.1113], ["C", 0.85, 0.45, 0.1113], ["C", 0.95, 0.15, 0.1113], ["C", 0.05, 0.85, 0.1113], ["C", 0.15, 0.55, 0.1113], ["Si", 0.0995, 0.1983, 0.0755], ["Si", 0.1961, 0.8982, 0.0728], ["Si", 0.2989, 0.5986, 0.0739], ["Si", 0.4011, 0.2979, 0.0746], ["Si", 0.4994, 0.0007, 0.0738], ["Si", 0.5992, 0.7009, 0.0742], ["Si", 0.6969, 0.4025, 0.0744], ["Si", 0.7979, 0.1033, 0.0733], ["Si", 0.902, 0.8038, 0.073], ["Si", 0.9994, 0.502, 0.0758], ["C", 0.1464, 0.0504, 0.0362], ["C", 0.4482, 0.1497, 0.036], ["C", 0.3507, 0.4465, 0.0378], ["C", 0.6482, 0.5513, 0.0361], ["C", 0.5484, 0.8499, 0.0366], ["C", 0.8507, 0.9565, 0.0335], ["C", 0.7418, 0.2555, 0.0357], ["C", 0.0471, 0.3501, 0.0402], ["C", 0.9508, 0.6496, 0.0374], ["C", 0.2434, 0.7464, 0.0332], ["Si", 0.9937, 0.0296, 0.9964], ["Si", 0.2979, 0.0958, 0.0002], ["Si", 0.2014, 0.379, 0.0046], ["Si", 0.4979, 0.4993, 0.9996], ["Si", 0.3993, 0.7961, 0.0005], ["Si", 0.696, 0.9056, 0.9989], ["Si", 0.5929, 0.2039, 0.9961], ["Si", 0.8927, 0.3193, 0.0043], ["Si", 0.7984, 0.6104, 0.0014], ["Si", 0.0982, 0.6689, 0.9962], ["O", 0.2433, 0.5218, 0.5718], ["Mg", 0.0304, 0.8408, 0.8967], ["O", 0.1485, 0.402, 0.4939], ["O", 0.4752, 0.8433, 0.8682], ["Mg", 0.9769, 0.7915, 0.6329], ["O", 0.9982, 0.3283, 0.6579], ["O", 0.8171, 0.7271, 0.7719], ["O", 0.5344, 0.3336, 0.5678], ["O", 0.8373, 0.9365, 0.6176], ["O", 0.138, 0.9228, 0.7754], ["O", 0.2953, 0.6492, 0.7965], ["Mg", 0.3162, 0.6513, 0.5285], ["O", 0.8125, 0.452, 0.7083], ["N", 0.4049, 0.165, 0.883], ["Mg", 0.6369, 0.3603, 0.7321], ["Mg", 0.0162, 0.5176, 0.9151], ["O", 0.9364, 0.621, 0.4733], ["O", 0.923, 0.3055, 0.5002], ["O", 0.6557, 0.5454, 0.4704], ["Hf", 0.9899, 0.1412, 0.6201], ["O", 0.8441, 0.9578, 0.4739], ["O", 0.9573, 0.0699, 0.686], ["O", 0.2815, 0.7525, 0.469], ["Hf", 0.5145, 0.0082, 0.9067], ["O", 0.3563, 0.9469, 0.9711], ["O", 0.4379, 0.1496, 0.4699], ["Hf", 0.0221, 0.5025, 0.5438], ["Hf", 0.1787, 0.4963, 0.8225], ["O", 0.1559, 0.514, 0.9741], ["O", 0.0759, 0.638, 0.8619], ["Mg", 0.699, 0.6161, 0.5649], ["O", 0.9603, 0.1298, 0.866], ["Hf", 0.7893, 0.3929, 0.642], ["Mg", 0.5367, 0.8439, 0.5411], ["O", 0.071, 0.3261, 0.5797], ["Hf", 0.6691, 0.8442, 0.8252], ["O", 0.0466, 0.9772, 0.9482], ["O", 0.3169, 0.8623, 0.7024], ["Mg", 0.0909, 0.0729, 0.8178], ["Hf", 0.8071, 0.1559, 0.823], ["N", 0.3413, 0.3342, 0.6397], ["Mg", 0.3384, 0.8493, 0.634], ["O", 0.9911, 0.79, 0.6992], ["Mg", 0.4877, 0.9731, 0.7362], ["O", 0.0107, 0.6003, 0.6106], ["O", 0.8252, 0.4693, 0.5624], ["Mg", 0.4978, 0.6023, 0.7919], ["N", 0.552, 0.8563, 0.4727], ["O", 0.4879, 0.2108, 0.7417], ["O", 0.8576, 0.4642, 0.9741], ["Hf", 0.1335, 0.9555, 0.7107], ["O", 0.8491, 0.4681, 0.8752], ["O", 0.5103, 0.8068, 0.7787], ["O", 0.6584, 0.9501, 0.6983], ["Mg", 0.9302, 0.6076, 0.7305], ["Hf", 0.798, 0.9817, 0.552], ["Hf", 0.4143, 0.1874, 0.5934], ["O", 0.3877, 0.0385, 0.7971], ["O", 0.446, 0.6489, 0.9736], ["Hf", 0.1578, 0.4618, 0.6348], ["N", 0.5322, 0.3554, 0.9645], ["O", 0.2732, 0.3279, 0.7888], ["O", 0.4432, 0.4314, 0.8557], ["Mg", 0.7265, 0.3028, 0.5418], ["O", 0.4614, 0.0369, 0.6375], ["O", 0.9978, 0.0522, 0.5522], ["Hf", 0.6696, 0.0651, 0.645], ["O", 0.167, 0.382, 0.8864], ["Mg", 0.0734, 0.1646, 0.9177], ["O", 0.6049, 0.0401, 0.5643], ["Hf", 0.175, 0.9311, 0.5463], ["O", 0.9589, 0.1914, 0.78], ["O", 0.3788, 0.4696, 0.471], ["O", 0.1882, 0.4838, 0.7044], ["Mg", 0.0018, 0.2518, 0.7205], ["Hf", 0.3624, 0.3386, 0.9121], ["O", 0.3472, 0.8424, 0.5639], ["O", 0.647, 0.5397, 0.6274], ["O", 0.7454, 0.7538, 0.9746], ["Hf", 0.3114, 0.8582, 0.8187], ["O", 0.6527, 0.3009, 0.8113], ["Hf", 0.3295, 0.3211, 0.7142], ["O", 0.7418, 0.7942, 0.5454], ["Mg", 0.8236, 0.8925, 0.7309], ["O", 0.7071, 0.2383, 0.4733], ["O", 0.1347, 0.9233, 0.6181], ["O", 0.0118, 0.5167, 0.7853], ["Mg", 0.3304, 0.6442, 0.7137], ["O", 0.9423, 0.1884, 0.9732], ["O", 0.6567, 0.6232, 0.8324], ["O", 0.1971, 0.1608, 0.7122], ["Mg", 0.103, 0.2183, 0.5224], ["O", 0.6577, 0.2592, 0.6713], ["N", 0.6359, 0.0481, 0.9671], ["Mg", 0.6519, 0.448, 0.8633], ["O", 0.8498, 0.8058, 0.8618], ["O", 0.0316, 0.7103, 0.9486], ["Hf", 0.4443, 0.2321, 0.8122], ["O", 0.7546, 0.994, 0.7849], ["O", 0.1824, 0.9371, 0.8627], ["Hf", 0.8806, 0.6246, 0.8307], ["O", 0.3431, 0.6391, 0.6459], ["N", 0.8048, 0.2007, 0.6008], ["O", 0.4687, 0.4894, 0.7351], ["N", 0.2411, 0.239, 0.9688], ["O", 0.6663, 0.0342, 0.864], ["N", 0.1483, 0.0471, 0.4764], ["Hf", 0.4531, 0.5083, 0.6058], ["O", 0.2623, 0.1209, 0.5556], ["O", 0.102, 0.7265, 0.5181], ["O", 0.5034, 0.632, 0.5528]]}, "structure_after_r2scan": {"lattice_angstrom": [[8.708, 4.354, 0.0], [-4.354, 8.708, 0.0], [0.0, 0.0, 29.349]], "sites_fractional": [["Si", 0.002, 0.0013, 0.4454], ["Si", 0.2952, 0.0968, 0.4435], ["Si", 0.2307, 0.4148, 0.4469], ["Si", 0.5157, 0.5063, 0.4406], ["Si", 0.4185, 0.8076, 0.4408], ["Si", 0.6986, 0.8994, 0.4441], ["Si", 0.5795, 0.1935, 0.4407], ["Si", 0.8684, 0.2862, 0.4492], ["Si", 0.7996, 0.595, 0.4424], ["Si", 0.1022, 0.7022, 0.4568], ["C", 0.2496, 0.2552, 0.4098], ["C", 0.3507, 0.9524, 0.406], ["C", 0.4587, 0.653, 0.4053], ["C", 0.5482, 0.3498, 0.4059], ["C", 0.6487, 0.0487, 0.4065], ["C", 0.7547, 0.7496, 0.4079], ["C", 0.8482, 0.4407, 0.4093], ["C", 0.9446, 0.1508, 0.4102], ["C", 0.0506, 0.8459, 0.4124], ["C", 0.1552, 0.5559, 0.4125], ["Si", 0.0977, 0.2036, 0.3725], ["Si", 0.199, 0.898, 0.372], ["Si", 0.3017, 0.6029, 0.3716], ["Si", 0.3975, 0.3007, 0.3701], ["Si", 0.4995, 0.9998, 0.3696], ["Si", 0.6051, 0.7019, 0.3696], ["Si", 0.7005, 0.3977, 0.37], ["Si", 0.7989, 0.0999, 0.3706], ["Si", 0.9041, 0.799, 0.372], ["Si", 0.0036, 0.4985, 0.3735], ["C", 0.15, 0.05, 0.3338], ["C", 0.45, 0.15, 0.3338], ["C", 0.35, 0.45, 0.3338], ["C", 0.65, 0.55, 0.3338], ["C", 0.55, 0.85, 0.3338], ["C", 0.85, 0.95, 0.3338], ["C", 0.75, 0.25, 0.3338], ["C", 0.05, 0.35, 0.3338], ["C", 0.95, 0.65, 0.3338], ["C", 0.25, 0.75, 0.3338], ["Si", 0.0, 0.0, 0.2967], ["Si", 0.3, 0.1, 0.2967], ["Si", 0.2, 0.4, 0.2967], ["Si", 0.5, 0.5, 0.2967], ["Si", 0.4, 0.8, 0.2967], ["Si", 0.7, 0.9, 0.2967], ["Si", 0.6, 0.2, 0.2967], ["Si", 0.9, 0.3, 0.2967], ["Si", 0.8, 0.6, 0.2967], ["Si", 0.1, 0.7, 0.2967], ["C", 0.25, 0.25, 0.2596], ["C", 0.35, 0.95, 0.2596], ["C", 0.45, 0.65, 0.2596], ["C", 0.55, 0.35, 0.2596], ["C", 0.65, 0.05, 0.2596], ["C", 0.75, 0.75, 0.2596], ["C", 0.85, 0.45, 0.2596], ["C", 0.95, 0.15, 0.2596], ["C", 0.05, 0.85, 0.2596], ["C", 0.15, 0.55, 0.2596], ["Si", 0.1, 0.2, 0.2225], ["Si", 0.2, 0.9, 0.2225], ["Si", 0.3, 0.6, 0.2225], ["Si", 0.4, 0.3, 0.2225], ["Si", 0.5, 1.0, 0.2225], ["Si", 0.6, 0.7, 0.2225], ["Si", 0.7, 0.4, 0.2225], ["Si", 0.8, 0.1, 0.2225], ["Si", 0.9, 0.8, 0.2225], ["Si", 1.0, 0.5, 0.2225], ["C", 0.15, 0.05, 0.1854], ["C", 0.45, 0.15, 0.1854], ["C", 0.35, 0.45, 0.1854], ["C", 0.65, 0.55, 0.1854], ["C", 0.55, 0.85, 0.1854], ["C", 0.85, 0.95, 0.1854], ["C", 0.75, 0.25, 0.1854], ["C", 0.05, 0.35, 0.1854], ["C", 0.95, 0.65, 0.1854], ["C", 0.25, 0.75, 0.1854], ["Si", 0.0, 0.0, 0.1484], ["Si", 0.3, 0.1, 0.1484], ["Si", 0.2, 0.4, 0.1484], ["Si", 0.5, 0.5, 0.1484], ["Si", 0.4, 0.8, 0.1484], ["Si", 0.7, 0.9, 0.1484], ["Si", 0.6, 0.2, 0.1484], ["Si", 0.9, 0.3, 0.1484], ["Si", 0.8, 0.6, 0.1484], ["Si", 0.1, 0.7, 0.1484], ["C", 0.25, 0.25, 0.1113], ["C", 0.35, 0.95, 0.1113], ["C", 0.45, 0.65, 0.1113], ["C", 0.55, 0.35, 0.1113], ["C", 0.65, 0.05, 0.1113], ["C", 0.75, 0.75, 0.1113], ["C", 0.85, 0.45, 0.1113], ["C", 0.95, 0.15, 0.1113], ["C", 0.05, 0.85, 0.1113], ["C", 0.15, 0.55, 0.1113], ["Si", 0.0997, 0.1982, 0.0753], ["Si", 0.1966, 0.8981, 0.0728], ["Si", 0.2991, 0.5978, 0.0736], ["Si", 0.4016, 0.2973, 0.0744], ["Si", 0.4998, 0.0001, 0.0737], ["Si", 0.5996, 0.7006, 0.0741], ["Si", 0.6976, 0.4017, 0.0743], ["Si", 0.7989, 0.1026, 0.0732], ["Si", 0.9026, 0.803, 0.0728], ["Si", 0.0003, 0.5012, 0.0754], ["C", 0.1475, 0.0503, 0.0366], ["C", 0.4495, 0.1487, 0.0364], ["C", 0.3513, 0.4459, 0.0379], ["C", 0.6491, 0.551, 0.0367], ["C", 0.5492, 0.8492, 0.0369], ["C", 0.8525, 0.9556, 0.0339], ["C", 0.744, 0.2543, 0.0364], ["C", 0.0485, 0.3494, 0.04], ["C", 0.952, 0.6493, 0.0372], ["C", 0.244, 0.7458, 0.0336], ["Si", 0.9958, 0.0287, 0.9967], ["Si", 0.2997, 0.0946, 0.0003], ["Si", 0.2034, 0.3777, 0.0042], ["Si", 0.4997, 0.4983, 0.0001], ["Si", 0.4001, 0.7952, 0.0009], ["Si", 0.6978, 0.9044, 0.9993], ["Si", 0.5956, 0.2022, 0.9967], ["Si", 0.8938, 0.3175, 0.0043], ["Si", 0.7991, 0.6082, 0.0018], ["Si", 0.0997, 0.6694, 0.9961], ["O", 0.2547, 0.516, 0.5715], ["Mg", 0.0446, 0.8439, 0.8963], ["O", 0.1509, 0.3984, 0.494], ["O", 0.4926, 0.838, 0.8689], ["Mg", 0.9903, 0.7861, 0.6338], ["O", 0.0146, 0.321, 0.6591], ["O", 0.8355, 0.725, 0.7722], ["O", 0.5474, 0.3277, 0.5666], ["O", 0.8465, 0.9274, 0.6186], ["O", 0.1564, 0.9166, 0.776], ["O", 0.3169, 0.6432, 0.7954], ["Mg", 0.3288, 0.6433, 0.5277], ["O", 0.8267, 0.4556, 0.7073], ["N", 0.4162, 0.1625, 0.8835], ["Mg", 0.6582, 0.3571, 0.7328], ["Mg", 0.0378, 0.5214, 0.9135], ["O", 0.938, 0.6241, 0.4726], ["O", 0.9287, 0.2936, 0.5002], ["O", 0.6573, 0.5456, 0.4698], ["Hf", 0.007, 0.1362, 0.6205], ["O", 0.8474, 0.9581, 0.4738], ["O", 0.9769, 0.0626, 0.6868], ["O", 0.2838, 0.7559, 0.47], ["Hf", 0.5265, 0.0054, 0.9058], ["O", 0.3574, 0.9448, 0.9721], ["O", 0.4402, 0.1499, 0.4694], ["Hf", 0.0362, 0.5003, 0.5456], ["Hf", 0.1968, 0.4927, 0.8209], ["O", 0.1575, 0.5139, 0.9744], ["O", 0.0974, 0.6386, 0.8603], ["Mg", 0.712, 0.6134, 0.5653], ["O", 0.9801, 0.1206, 0.8666], ["Hf", 0.8071, 0.3895, 0.6424], ["Mg", 0.5474, 0.8386, 0.5411], ["O", 0.0829, 0.3201, 0.5801], ["Hf", 0.6869, 0.8421, 0.8257], ["O", 0.0536, 0.9757, 0.9492], ["O", 0.3347, 0.852, 0.7022], ["Mg", 0.1165, 0.0717, 0.8183], ["Hf", 0.8286, 0.1519, 0.8231], ["N", 0.3589, 0.3243, 0.6389], ["Mg", 0.3505, 0.8387, 0.6338], ["O", 0.0103, 0.7844, 0.7001], ["Mg", 0.5039, 0.9687, 0.7364], ["O", 0.0235, 0.5924, 0.6132], ["O", 0.839, 0.4666, 0.5627], ["Mg", 0.5208, 0.6006, 0.7901], ["N", 0.5548, 0.8556, 0.4727], ["O", 0.5098, 0.204, 0.743], ["O", 0.8556, 0.4621, 0.9753], ["Hf", 0.1531, 0.947, 0.7111], ["O", 0.8696, 0.4685, 0.8758], ["O", 0.5302, 0.8047, 0.7789], ["O", 0.6764, 0.9451, 0.6998], ["Mg", 0.9456, 0.6049, 0.7303], ["Hf", 0.8082, 0.9798, 0.5535], ["Hf", 0.4322, 0.1754, 0.5913], ["O", 0.4038, 0.0338, 0.7982], ["O", 0.4476, 0.6483, 0.9745], ["Hf", 0.1759, 0.4547, 0.6356], ["N", 0.5367, 0.3541, 0.9662], ["O", 0.2943, 0.3218, 0.7896], ["O", 0.4661, 0.4247, 0.8568], ["Mg", 0.7417, 0.2987, 0.5422], ["O", 0.4764, 0.0326, 0.6388], ["O", 0.0095, 0.0429, 0.5531], ["Hf", 0.6843, 0.0606, 0.6468], ["O", 0.1849, 0.3849, 0.8855], ["Mg", 0.0865, 0.1615, 0.9192], ["O", 0.613, 0.0387, 0.5643], ["Hf", 0.1866, 0.9244, 0.5462], ["O", 0.9821, 0.1885, 0.7809], ["O", 0.3799, 0.4708, 0.4713], ["O", 0.2091, 0.4706, 0.7053], ["Mg", 0.0291, 0.2425, 0.721], ["Hf", 0.3767, 0.3373, 0.9117], ["O", 0.3584, 0.8361, 0.5641], ["O", 0.6601, 0.5329, 0.6273], ["O", 0.7469, 0.7521, 0.9754], ["Hf", 0.3289, 0.8523, 0.8191], ["O", 0.6758, 0.2982, 0.8116], ["Hf", 0.3524, 0.3112, 0.7134], ["O", 0.7507, 0.7929, 0.5455], ["Mg", 0.8437, 0.8905, 0.7313], ["O", 0.7098, 0.2403, 0.4727], ["O", 0.1481, 0.9159, 0.6179], ["O", 0.0292, 0.5128, 0.7847], ["Mg", 0.3479, 0.6332, 0.7138], ["O", 0.9438, 0.1861, 0.9735], ["O", 0.6763, 0.621, 0.8323], ["O", 0.2201, 0.1509, 0.7128], ["Mg", 0.1099, 0.2121, 0.5227], ["O", 0.678, 0.2548, 0.6729], ["N", 0.6393, 0.0465, 0.968], ["Mg", 0.6733, 0.4458, 0.8629], ["O", 0.8672, 0.8046, 0.8619], ["O", 0.0395, 0.7112, 0.9477], ["Hf", 0.4653, 0.2277, 0.8129], ["O", 0.777, 0.9908, 0.7857], ["O", 0.2035, 0.9323, 0.864], ["Hf", 0.9003, 0.6238, 0.8303], ["O", 0.3535, 0.6268, 0.6457], ["N", 0.8203, 0.1925, 0.6011], ["O", 0.4895, 0.4829, 0.7348], ["N", 0.2449, 0.238, 0.9687], ["O", 0.6788, 0.0358, 0.8638], ["N", 0.1516, 0.0459, 0.4757], ["Hf", 0.4682, 0.4986, 0.6049], ["O", 0.274, 0.1137, 0.5554], ["O", 0.1077, 0.7161, 0.5186], ["O", 0.5159, 0.6269, 0.5528]]}, "definitions": "The barrier for holes is the channel's valence edge less the insulator's, and that for electrons is the insulator's conduction edge less the channel's. By our own rule, the glass's valence edge passes over one filled level for every 20 anions, which in oxides usually puts it 0.2 to 0.7 eV under the highest, and with nitrogen can put it further. Its conduction edge passes over up to as many empty levels that are spread over fewer than ten atoms.", "run_times": ["r²SCAN and HSE06 on the channel's crystal in our DFT code (8 atoms): 9 s on 16 vCPUs (AMD EPYC).", "melt, quench and vibrations of the glass with PET-MAD, 6 runs (112 atoms): 1,973 to 2,738 s each on 4 vCPUs (AMD EPYC).", "r²SCAN relaxation of the glass in our DFT code, 6 runs (112 atoms): 167 to 360 s each on 16 vCPUs (AMD EPYC, Intel Xeon).", "levels of the glass in our DFT code, once with HSE06 and twice with dielectric-dependent PBE0, 6 runs (112 atoms): 385 to 897 s each on 16 vCPUs (AMD EPYC, Intel Xeon).", "melt and quench of the insulator on the channel with PET-MAD, 10 runs (241 atoms): 989 to 1,797 s each on 16 vCPUs (AMD EPYC, Intel Xeon).", "r²SCAN relaxation of the stack in our DFT code, 10 runs (241 atoms): 132 to 267 s each on 16 vCPUs (AMD EPYC, Intel Xeon)."]}